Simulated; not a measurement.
{"formula": "Mg3HfNi8", "space_group": "R3m", "property": "orbital make-up of the electronic states", "method": {"name": "r²SCAN, with Löwdin's projections of the states", "program": "our DFT code", "known_error": "In our tests on 61 crystals, our DFT code and VASP agreed within 0.05 eV on a centre and 1 point on a share nine times in ten, but another choice of orbitals often changes a share by 10 to 60% of itself, and typically moves a centre by 0.1 eV, or by 0.3 for an early metal's d and 0.7 for a metal's p."}, "notes": ["Our DFT code projects the states on free atoms' orbitals, made orthogonal by Löwdin's method, and our own script averages over energy, so counts and shares are approximate.", "A shell's centre is the mean energy of the middle 80% of its filled states, over all its element's atoms, and its marks are the means around their 10% and 90% points. Its count includes its share of the bonds, so a formally empty shell has one too.", "Energies are from the Fermi level, and states are counted down to −12 eV, or −17 for Hf 5d. A shell may have gaps between its marks, so its centre is a mean and needn't be a level. Weight in a distant band can pull a mark far out, and the centre too.", "Densities of states are of both spins, and are converged to about 5%, except beside narrow peaks and in dips. Those at the Fermi level are averaged over about 0.1 eV, so beside a steep edge they take in its tail.", "The rest of the states lies in shells that aren't named, such as most elements' outer s, or in no orbital, as between the atoms. Most metals' empty p shells aren't projected on, so their neighbours' counts and shares take in part of that weight.", "These states are calculated without spin–orbit coupling, which would split Hf 5d."], "structure": {"cell": {"a": 4.783, "c": 23.446}, "sites": [["Mg", "3a", 0, 0, 0], ["Mg", "3a", 0, 0, 0.1228], ["Mg", "3a", 0, 0, 0.493], ["Hf", "3a", 0, 0, 0.6196], ["Ni", "3a", 0, 0, 0.309], ["Ni", "3a", 0, 0, 0.8087], ["Ni", "9b", 0.1652, 0.8348, 0.8927], ["Ni", "9b", 0.167, 0.833, 0.3913]], "relaxed_in": "r²SCAN", "starting_structure": "a calculated one from the Alexandria database"}, "values": {"filled_shells": {"Hf 5d": {"electrons_per_atom": 3.4, "centre_eV": -2.75, "lower_mark_eV": -4.8, "upper_mark_eV": -0.6}, "Ni 3d": {"electrons_per_atom": 8.9, "centre_eV": -1.97, "lower_mark_eV": -3.6, "upper_mark_eV": -0.6}}, "states_at_the_fermi_level_per_eV_per_atom": 0.76, "mean_states_per_eV_per_atom_in_ranges_from_the_fermi_level": {"−1.5 to 0 eV": 1.63, "−0.3 to 0 eV": 1.1, "0 to 0.3 eV": 0.66, "0 to 1.5 eV": 0.52}, "shares_at_the_fermi_level_percent": {"Ni 3d": 78, "Hf 5d": 4, "the rest": 17}, "states_at_the_fermi_level_per_eV_per_atom_of_its_element": {"Hf 5d": 0.39, "Ni 3d": 0.9}}, "ground_state": {"method": "r²SCAN", "program": "our DFT code", "energy_above_hull_meV_per_atom": 4, "magnetic_order": "none"}, "notes_on_the_results": {"notes": ["Within 1.5 eV of the Fermi level the density of states, per eV and atom and averaged over about 0.1 eV, is highest (3.14) at −1.00 eV. It stays above half of that from −1.28 to −0.68 eV. Within 1.5 eV of the Fermi level it is lowest (0.34) at the upper end of that range."]}, "run_times": {"this_property": ["Our DFT code, r²SCAN single point with density of states (12 atoms, 9×9×9 k-mesh, 16×16×16 k-mesh for the density of states): 93 s on 16 vCPUs (AMD EPYC)."]}}